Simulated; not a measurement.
{"formula": "ZnMnSe2", "space_group": "P3m1", "property": "magnetic ordering temperature, exchange couplings and magnons", "method": {"name": "r²SCAN linear response, with a classical Monte Carlo", "program": "The DFT code and UppASD 6.0.2", "known_error": "On insulators it came within a fifth of the measured ordering temperature for 10 of 16 in our first test, but within a quarter for only 3 of 11 in a second, where it gave 0.5 to 5 times the measured one."}, "notes": ["These values belong to the calculated collinear order, which may well not be the real one, and another order would have others.", "The spins are turned slightly, with all the electrons free to relax, and the energy is mapped on E = −Σ J e·e over pairs of unit vectors, so a positive J favours parallel spins.", "The response is on a k-mesh of 54 points, with 172 empty bands and a smearing of 0.05 eV.", "The model leaves out anisotropy, which can hold a collinear order against a small gain.", "The Curie–Weiss temperature is much rougher than an ordering temperature, and can have the wrong sign where couplings compete.", "A coupling's neighbours are the number of such pairs that an atom of its first site has, on average.", "With the same couplings, quantum spins S would have mean-field and Curie–Weiss temperatures (S + 1)/S times as large as these classical ones.", "For Cr, Mn, Fe and Ni, r²SCAN's couplings are about 1.1 to 1.7 times too strong (judging by Alaei et al., arXiv:2504.15764). Classical spins order too low, which partly hides that in the temperature.", "The remaining notes are on the crystal's structure and ground state.", "r²SCAN can choose the wrong magnetic order, or give one to a crystal that really has none."], "caution": "Some of these results are doubtful; see the notes after them.", "values": {"neel_temperature_K": null, "mean_field_temperature_K": null, "curie_weiss_temperature_K": -498, "model_keeps_the_order": false, "magnon_bandwidth_meV": null, "mean_spins_with_what_they_induce_μB": {"Mn": 4.87}, "chief_couplings": [{"pair": "Mn–Mn", "distance_Å": 4.05, "neighbours": 6, "spins": "67% opposed", "J_meV": -20.4}, {"pair": "Mn–Mn", "distance_Å": 7.02, "neighbours": 2, "spins": "parallel", "J_meV": 0.46}, {"pair": "Mn–Mn", "distance_Å": 7.02, "neighbours": 4, "spins": "half opposed", "J_meV": 0.28}, {"pair": "Mn–Mn", "distance_Å": 7.85, "neighbours": 12, "spins": "67% opposed", "J_meV": -0.6}]}, "structure": {"cell": {"a": 4.05, "c": 6.728}, "sites": [["Zn", "1a", 0, 0, 0], ["Mn", "1b", "1/3", "2/3", 0.4983], ["Se", "1a", 0, 0, 0.6341], ["Se", "1b", "1/3", "2/3", 0.1205]], "relaxed_in": "r²SCAN", "starting_structure": "a calculated one from the Alexandria database"}, "ground_state": {"method": "r²SCAN", "program": "dft", "energy_above_hull_meV_per_atom": 15, "magnetic_order": "antiferromagnetic"}, "notes_on_the_results": {"notes": ["In this calculation it is an insulator.", "All of one atom's couplings add up to: Mn +46.6 meV. In such a sum each counts as positive where it favours this order. The model fades them out between 7 and 14 Å, and each sum is of the faded ones, though the chief couplings are given whole. Pairs that the crystal's symmetry relates have different couplings in this order, which no Heisenberg model on a rigid lattice would give. One cause may be that the order strains the cell, so that the pairs' lengths differ from those listed by up to 0.03 Å. The couplings are therefore averaged, and then add up to: Mn +42.5 meV. In the model, parallel spins lie 86 meV per spin above this order, with the structure held.", "Cooled in UppASD, the model ends in a spiral or canted state, 11 meV per spin below this order. That gain is 35.1% of the cooled state's energy. In that state the Mn–Mn pairs at 4.05 Å that are parallel in this order have a mean cosine of −0.50, and the Mn–Mn pairs at 4.05 Å that are opposed in this order have a mean cosine of −0.50. That is for the averaged couplings. With those that were calculated, a small turn lowers this order's energy markedly, so a canted state or another order may lie lower.", "In a classical Monte Carlo (UppASD) the cooled state orders at 107 K, against 253 K in mean field. Since that state isn't the collinear order that was calculated, neither of its temperatures is given as a value. Couplings from small turns may not hold so far from the calculated order, so they suggest only that turning some spins would lower it. In one direction its order has next to no stiffness, since its layers or chains are hardly coupled or since couplings cancel, and a lone layer or chain of such spins never quite orders. So the Monte Carlo's figure is only an estimate: the temperature at which the order spreads across the finite sample that was simulated, or across one of its layers. Whether and where the real crystal orders would depend on its anisotropy and on quantum fluctuations, which are left out.", "The remaining notes are on the crystal's structure and ground state.", "A non-collinear magnetic order, of which none was calculated, is likely to be lower.", "In its magnetic order, a distortion shifts atoms by up to 0.02 Å, which is averaged out in the structure that is given.", "Without a U, the gap in r²SCAN of a compound with moments on an open d shell can be several times too narrow."]}, "run_times": {"this_property": ["r²SCAN single point (16 atoms, 48 k-points, spin-polarised, light settings): 11 s on 16 vCPUs (AMD EPYC).", "r²SCAN single point with exchange couplings (16 atoms, 54 k-points, spin-polarised): 6.8 min on 16 vCPUs (AMD EPYC).", "UppASD, classical Heisenberg Monte Carlo temperature scan with the model's ground state (4 spins and 224 couplings per cell, supercells of some thousands of spins): 30 s on 16 vCPUs (Intel Xeon).", "Together these used 2.0 vCPU-hours."]}}